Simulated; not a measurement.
{"material": "amorphous Sb₃₁As₂₆Se₃₂Te₁₁", "nominal_atomic_percent": {"As": 26.0, "Sb": 31.0, "Se": 32.0, "Te": 11.0}, "how_its_cells_were_made": "A learned potential (a NEP) cooled 6 melts of about 100 atoms (starting temperature 1200 K) at 0.7 K/ps, under 0.3 GPa, and another, PET-MAD, annealed them. VASP, in r²SCAN+rVV10 without spin, then relaxed each glass's atoms and volume at 0 K. The melts were cooled under a load, which was chosen to bring six trial glasses near their measured densities. So fast a quench leaves more disorder than a real glass has, and the composition may really crystallise or unmix.", "cells": 6, "density": {"method": "The volume that VASP's r²SCAN+rVV10 gave after the learned potential's quench.", "known_error": "It was about 4% under the measured density in 32 chalcogenide glasses and films.", "g_per_cm3": 5.28}, "thermal_conductivity": {"method": "Calculated by the harmonic theory of Allen and Feldman, in r²SCAN+rVV10 without spin, by our plane-wave PAW DFT code. That relaxed each cell's atoms again at its volume, to 0.003 eV/Å, and found its force constants by perturbation theory, at 300 eV and Γ. They were interpolated to 4×4×4 wavevectors, with the long-ranged forces of the Born charges. Those forces are left out in cells 1 and 3, and the levels there are smeared by 0.05 eV. A mode's diffusivity sums its couplings to the others by the heat flux, and we gave that sum's delta function a Gaussian's standard deviation of 0.33 to 0.35 meV, which is four spacings of the lower half of the modes. The modes have Bose–Einstein statistics, and the structure is frozen at every temperature. Anharmonicity, the long free paths of sound waves, any electrons' heat and a film's interfaces are left out.", "known_error": "It usually reads low, and it failed its check on changes. For about 35 chalcogenide glasses and films at room temperature, it gave a median of about 0.75 of the measured value, and 0.6 to 1.15 for eight in ten. Most bulk selenides read about 0.7, as did Ge₂Sb₂Te₅, the best-measured film, while one laboratory's films and two Te-rich glasses mostly read high. It followed the changes among bulk Ge–Ga–Se glasses, but among like tellurides it did worse than assuming none. Other temperatures are unchecked, and many such glasses soften or crystallise below 600 K.", "numerical_tests": "In tests on about ten chalcogenide cells, another k-point moved the value at 300 K by up to 4%, and the recommended 500 eV by about 1% at most. Leaving out the Born charges' forces lowered it by 2 to 6%. VASP's force constants, with our own sum, gave 7% more in one cell. Twice the atoms moved GeSe₂'s by −1 ± 3%.", "cautions": ["Some of these results are doubtful; see the notes after them."], "at_300_k_w_per_m_k": 0.154, "its_standard_error_over_the_cells": 0.003, "by_cell_at_300_k_w_per_m_k": {"1": 0.154, "2": 0.156, "3": 0.15, "4": 0.157, "5": 0.167, "6": 0.142}, "thermal_diffusivity_at_300_k_mm2_per_s": 0.117, "by_temperature_w_per_m_k": {"100 K": 0.141, "150 K": 0.149, "200 K": 0.152, "250 K": 0.153, "300 K": 0.154, "400 K": 0.155, "500 K": 0.156, "600 K": 0.156}, "notes_on_the_results": {"cautions": ["In cells 1, 3 and 4, some interpolated modes away from Γ are imaginary, and are left out.", "Cell 3: Its response to a field was very uneven, or off by over 10% by the program's estimate, so it was run again without the field."]}}, "minimum_thermal_conductivity": {"method": "Cahill and Pohl's formula, for comparison, with the speeds of sound from Voigt's averages of VASP's r²SCAN+rVV10 elastic constants. For those a learned potential proposed how the ions follow a strain.", "known_error": "It reads high. For about 35 chalcogenides, the value at 300 K was a median 1.3 times the measured one, and 1.1 to 2.1 for eight in ten. Such cells' Young's moduli average about 14% under the measured ones, so the speeds are probably a little low.", "longitudinal_and_transverse_speeds_km_per_s": [2.28, 1.23], "at_300_k_w_per_m_k": 0.27, "at_high_temperature_w_per_m_k": 0.27}, "thermodynamics": {"method": "Our harmonic sums over the same r²SCAN+rVV10 modes of our DFT code, at constant volume.", "known_error": "They weren't checked against measurements. They leave out anharmonicity, expansion, the glass transition and the configurational entropy.", "heat_capacity_j_per_g_k": {"100 K": 0.197, "150 K": 0.226, "200 K": 0.239, "250 K": 0.245, "300 K": 0.249, "400 K": 0.253, "500 K": 0.255, "600 K": 0.256}, "vibrational_entropy_at_300_k_j_per_k_and_mole_of_atoms": 44.6, "zero_point_energy_mev_per_atom": 22.3}, "vibrations": {"method": "Our sums over the same harmonic r²SCAN+rVV10 modes and Allen–Feldman diffusivities of our DFT code, with the cells pooled. A participation ratio is 1 where all atoms share a mode's energy equally.", "known_error": "They weren't checked against measurements. In four cells of various glasses, VASP's wavenumbers agreed within about 5 cm⁻¹ (root mean square). So small a cell describes the lowest band poorly, and overstates a localised mode's participation ratio.", "columns": ["per cent of the modes", "their mean diffusivity in mm²/s", "per cent of the conductivity at 300 K", "their mean participation ratio at Γ", "per cent of the infrared intensity at Γ, by the Born charges of cells 2, 4, 5 and 6"], "by_wavenumber_per_cm": {"0 to 20": [2.7, 0.479, 11.5, 0.4, 0.3], "20 to 40": [10.0, 0.283, 24.9, 0.46, 2.5], "40 to 60": [12.8, 0.196, 22.0, 0.46, 4.6], "60 to 80": [12.8, 0.142, 15.9, 0.45, 7.1], "80 to 100": [10.5, 0.11, 10.0, 0.37, 11.3], "100 to 120": [6.9, 0.065, 3.9, 0.26, 7.8], "120 to 140": [4.8, 0.044, 1.8, 0.16, 10.5], "140 to 160": [5.5, 0.047, 2.2, 0.15, 15.4], "160 to 180": [6.9, 0.045, 2.6, 0.17, 15.1], "180 to 200": [9.3, 0.035, 2.7, 0.18, 10.9], "200 to 220": [8.5, 0.026, 1.8, 0.14, 8.5], "220 to 240": [5.4, 0.012, 0.5, 0.08, 3.6], "240 to 260": [3.5, 0.006, 0.2, 0.06, 2.2], "260 to 280": [0.5, 0.0, 0.0, 0.03, 0.2]}}, "dielectric_response": {"method": "Perturbation theory in r²SCAN+rVV10 by our DFT code, on one shifted k-point, with the ions' part from the harmonic modes at Γ. One soft mode can dominate that part in a cell, so these are medians over cells 2, 4, 5 and 6.", "known_error": "These weren't checked against measurements, and defect levels in a quenched cell's gap can inflate them. In 99 chalcogenide cells the electronic constant was a median 6% above that of a method in VASP, and the static one 9%. In cells 2, 4, 5 and 6, the program warned that the k-points may be too few for this response.", "electronic_dielectric_constant": 14.5, "static_dielectric_constant": 28.9, "mean_born_charges_e": {"As": 0.07, "Sb": 2.82, "Se": -2.23, "Te": -1.83}}, "run_times": ["r²SCAN+rVV10 relaxation, perturbation theory and Allen–Feldman sums in our DFT code, 2 runs (99 atoms): 917 to 1,022 s each on 16 vCPUs (AMD EPYC).", "r²SCAN+rVV10 relaxation, perturbation theory with a field and Allen–Feldman sums in our DFT code, 5 runs (99 to 101 atoms): 1,079 to 1,251 s each on 16 vCPUs (AMD EPYC)."]}